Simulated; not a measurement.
{"formula": "Ba3Sr2In4", "space_group": "P-3m1", "property": "Bader charges", "method": {"name": "r²SCAN, with Bader's analysis of the density", "program": "our DFT code", "known_error": "In our tests on over 100 crystals, our DFT code's and VASP's mean charges of an element differed by 0.01 e in the median, and by about 0.3 e at most, in perchlorates, where our DFT code's match a calculation with all the electrons."}, "notes": ["Sites are numbered by element in the order of the structure's list, and are given only where an element's atoms differ by 0.05 e or more.", "A Bader charge is not an oxidation state: in a salt it's usually smaller, and in an alloy it also counts how the atoms share the space.", "Our own script averages the atoms' charges, and gives any maximum of the density on a bond between two like atoms of a non-metal or metalloid to those atoms.", "Electrons between the atoms, as in an electride, count as an atom's unless the density has a maximum there."], "values": {"mean_charges_e": {"Ba": 1.0, "Sr": 1.24, "In": -1.37}, "charges_of_unlike_sites_e": {"Ba1": 1.11, "Ba2": 0.94, "In1": -1.49, "In2": -1.25}, "mean_basin_volumes_Å3": {"Ba": 32.7, "Sr": 24.6, "In": 49.1}}, "structure": {"cell": {"a": 5.958, "c": 11.18}, "sites": [["Ba", "1a", 0, 0, 0], ["Ba", "2d", "1/3", "2/3", 0.4111], ["Sr", "2d", "1/3", "2/3", 0.7904], ["In", "2c", 0, 0, 0.356], ["In", "2d", "1/3", "2/3", 0.0982]], "relaxed_in": "r²SCAN", "starting_structure": "a calculated one from the Alexandria database"}, "ground_state": {"method": "r²SCAN", "program": "our DFT code", "energy_above_hull_meV_per_atom": 59, "magnetic_order": "none"}, "run_times": {"this_property": ["Our DFT code, r²SCAN single point with Bader charges (9 atoms, 375 k-points): 28 s on 4 vCPUs (AMD EPYC)."]}}